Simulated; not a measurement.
{"formula": "Ca2ZnSi2O7", "space_group": "P-42_1m", "property": "relaxed structure and ground state", "method": {"name": "PBE0", "program": "dft", "in_general": "The crystal is relaxed with density functional theory in a plane-wave PAW code, using PBE0, a hybrid functional with a quarter of exact exchange, with spin. DFT starts from a learned potential's guess (PET-MAD or PET-OMat) where that lies near the starting structure, and from the starting structure too where the guess goes far. A few collinear magnetic orders are tried wherever a moment survives, and the relaxation keeps the starting symmetry unless such an order lowers it. All this is at 0 K, for perfectly ordered crystals, without zero-point energy, spin–orbit coupling, a Hubbard U or long-range dispersion forces. Here r²SCAN relaxes each crystal first and searches its magnetic orders. PBE0 then relaxes it again on a coarser k-mesh, and its energy is corrected to the usual mesh by the change that r²SCAN shows between the two. In HSE06, where we tested it, that leaves an error of about 2 meV per atom in an insulator, and up to 20 in a metal. Where both functionals give a crystal no moments and a gap of over 0.15 eV, and r²SCAN shows that the coarser mesh displaces its structure, that is corrected in the same way."}, "structure": {"cell": {"a": 7.831, "c": 5.009}, "sites": [["Ca", "4e", 0.1694, 0.6694, 0.4977], ["Zn", "2a", 0, 0, 0], ["Si", "4e", 0.3594, 0.8594, 0.0664], ["O", "2c", 0, 0.5, 0.8168], ["O", "4e", 0.3579, 0.8579, 0.748], ["O", "8f", 0.0824, 0.186, 0.7809]], "relaxed_in": "PBE0", "starting_structure": "a measured one from the Crystallography Open Database", "before_relaxation": {"space_group": "P-42_1m", "cell": {"a": 7.828, "c": 5.014}, "sites": [["Ca", "4e", 0.1678, 0.6678, 0.4939], ["Zn", "2a", 0, 0, 0], ["Si", "4e", 0.3607, 0.8607, 0.0606], ["O", "2c", 0, 0.5, 0.8229], ["O", "4e", 0.36, 0.86, 0.7449], ["O", "8f", 0.0818, 0.1885, 0.7847]]}}, "values": {"volume_Å3_per_atom": 12.8, "density_g_per_cm3": 3.39, "formation_energy_eV_per_atom": -2.874, "band_gap_eV": 6.63, "least_direct_gap_eV": 7.0, "magnetic_order": "none"}, "measured": ["Measured at an unlisted temperature: a = 7.828 Å and c = 5.014 Å (Louisnathan, Zeitschrift für Kristallographie 130, 427, 1969; COD 9008187). The relaxed volume is the same. In the measured cell, the relaxed fractional coordinates put every atom within 0.04 Å of its measured place."], "notes_on_the_results": {"notes": ["Relaxed Ca₂ZnSi₂O₇: space group P-42_1m, 24 atoms in the primitive cell, 12.80 Å³ per atom, 3.39 g/cm³", "Neighbours: Ca has 8 O at 2.40 to 2.74 Å. Zn has 4 O at 1.93 Å [ZnO₄ tetrahedron]. Si has 4 O (1 at 1.59, 2 at 1.62 and 1 at 1.66 Å) [SiO₄ tetrahedron, angles 102 to 118°]. O1 has 2 Si at 1.66 Å (139° apart) and 2 Ca at 2.46 Å. O2 has 1 Si at 1.59 Å and 3 Ca (1 at 2.44 and 2 at 2.74 Å). O3 has 1 Si at 1.62 Å, 1 Zn at 1.93 Å (Si–O–Zn 117°) and 2 Ca at 2.40 and 2.68 Å. The shortest Ca–Si distance is 3.02 Å, Zn–Si 3.04 Å, Si–Si 3.11 Å, Ca–Ca 3.75 Å and Ca–Zn 3.83 Å.", "Formation energy: −2.874 eV per atom, from fcc Ca (space group Fm-3m), hcp Zn (space group P6_3/mmc), Si (space group Fd-3m) and O₂ molecules.", "Magnetism: no moments.", "r²SCAN had relaxed the crystal to 12.69 Å³ per atom.", "Band gap (PBE0): 6.63 eV, indirect, from Z to Γ. The least direct gap is 7.00 eV, at Γ. On this structure r²SCAN's gap is 4.71 eV, and its least direct gap is 5.03 eV."]}, "run_times": {"this_calculation": ["The learned potential PET-MAD, first guess at the structure, which DFT may not use (24 atoms): 10 s on 4 vCPUs (Intel Xeon).", "r²SCAN single point, 4 runs (24 atoms): from 9 s (12 k-points) to 25 s (128 k-points) on 4 vCPUs, summing to 73 s.", "r²SCAN relaxation (24 atoms, 45 k-points, 5 steps): 11 s on 16 vCPUs (Intel Xeon).", "PBE0 relaxation (24 atoms, 12 k-points, 6 steps): 40 s on 16 vCPUs (AMD EPYC).", "r²SCAN single point with band energies (24 atoms, 45 k-points, bands at 38 k-points): 11 s on 16 vCPUs (AMD EPYC).", "r²SCAN single point with band energies (24 atoms, 45 k-points, bands at 13 k-points): 22 s on 4 vCPUs (AMD EPYC).", "PBE0 single point (24 atoms, 16 k-points): 12 s on 16 vCPUs (AMD EPYC).", "Together these used 27 vCPU-minutes."]}}